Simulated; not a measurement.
{"material": "amorphous Zr₅₇Si₄₃ oxide", "family": "amorphous high-κ oxides", "design": {"base": "Zr", "second": "Si", "second_percent": 43, "third": null, "third_percent": 0, "fourth": null, "fourth_percent": 0, "nitrogen": 0}, "nominal_atomic_percent": {"O": 66.67, "Si": 14.33, "Zr": 19.0}, "method": "One cell of this glass, which learned potentials quenched from the melt and DFT then relaxed. One cell's values scatter about the glass's. Springs kept the hot anions from pairing. So fast a quench leaves more disorder than a real glass has, and the composition may really crystallise or unmix. VASP then calculated the cells in r²SCAN+rVV10 at one k-point, without spin. A cell counts as relaxed if no force is over 0.15 eV/Å. A learned potential proposes how the ions follow a strain or a field, and directions in which it slides are pinned. That can leave one cell's modulus a fifth too high. The moduli are Voigt's averages, an upper bound. Neighbours are counted within 1.32 times the cation's usual distance to its three nearest anions, and their means are over the cations. The mean bond length averages each kind of bond's median. The formation energy is from the elements' crystals and molecules, whose runs had their own cutoff and k-meshes, with no correction. The electrons' responses are plain r²SCAN's. The spectrum is of independent electrons on a finer mesh, with the empty bands raised by HSE06's shift. Tauc's line is fitted where α is 30,000 to 200,000 per cm, and no gap is given where it ends well below the cells' lowest transitions. The index is at 633 nm, from ε∞ in a finite field, with that spectrum's dispersion.", "check_against_measurements": {"summary": "Against measurements on dense films and bulk glasses of oxides and oxynitrides, this method's mean error, and its root-mean-square error in a change, were: density 1% low and 5% (45 cases); Young's modulus 18% low and 21% (29 cases); index 1% high and 3% (34 cases); dielectric constant κ 3% low and 37% (76 cases); Tauc gap 13% low and 23% (31 cases, and 1 with no value). Over amorphous materials of all sorts, they were 1% high and 2% for 50 bond lengths, and 1% high and 13% for 53 coordination numbers. No formation energy or thermal conductivity was compared.", "properties": {"density": {"bar": "met", "least_change_taken_as_resolved": "12%"}, "Young's modulus": {"bar": "missed, with an error in a change of 21% (23% among films), against a bar of 11% and 64% for predicting no change", "least_change_taken_as_resolved": "26%"}, "refractive index": {"bar": "missed, with an error in a change of 4.1% among films, against a bar of 3.5% and 19% for predicting no change", "least_change_taken_as_resolved": "7%"}, "dielectric constant κ": {"bar": "missed, with an error in a change of 37% (45% among films), against a bar of 15% and 90% for predicting no change", "least_change_taken_as_resolved": "57%"}, "Tauc gap": {"bar": "missed, with an error in a change of 23%, against a bar of 9% and 39% for predicting no change", "least_change_taken_as_resolved": "26%"}, "mean bond length": {"bar": "missed, with an error in a change of 2.7% among films, against a bar of 2% and 22% for predicting no change", "least_change_taken_as_resolved": "4%"}, "mean coordination number": {"bar": "missed, with an error in a change of 13% (15% among films), against a bar of 10% and 69% for predicting no change", "least_change_taken_as_resolved": "17%"}}}, "known_limit": "In the comparison with measurements, five of nine films with much La or Zr had a calculated κ of 1.6 to 1.8 times the measured one, though two of LaLuO₃ had a third too little. So a rise in κ that comes from adding either may not be real.", "atoms_in_the_cell": {"O": 66, "Si": 14, "Zr": 19}, "density_g_per_cm3": 4.171, "youngs_modulus_gpa": 108.897, "mean_coordination": 5.394, "mean_bond_length_angstrom": 1.977, "formation_energy_ev_per_atom": -3.34, "bulk_modulus_gpa": 84.093, "shear_modulus_gpa": 42.4, "failures": [], "structure_from_the_learned_potential": {"cubic_cell_side_angstrom": 10.833, "positions_angstrom": {"O": [[1.635, 2.647, 8.214], [2.091, 5.125, 4.192], [10.344, 6.102, 4.097], [8.737, 8.381, 8.569], [6.851, 0.302, 7.213], [8.975, 2.594, 1.12], [6.33, 5.862, 7.975], [7.203, 4.911, 10.074], [7.747, 2.214, 5.167], [1.569, 9.723, 5.384], [1.719, 1.587, 3.105], [8.078, 5.935, 2.248], [7.338, 0.332, 10.63], [4.642, 6.481, 5.717], [0.904, 4.697, 6.517], [3.087, 8.187, 6.865], [8.38, 1.641, 8.743], [2.224, 10.481, 7.507], [6.37, 3.049, 8.275], [3.185, 7.959, 1.456], [8.714, 8.549, 3.079], [10.181, 1.147, 4.316], [7.606, 9.751, 5.137], [2.423, 7.591, 4.035], [0.779, 5.666, 2.032], [4.098, 1.385, 1.861], [8.171, 8.041, 0.52], [2.211, 3.615, 10.496], [6.734, 7.352, 4.397], [4.427, 1.855, 10.01], [5.596, 9.571, 1.568], [8.952, 7.659, 5.716], [0.868, 5.856, 9.498], [2.486, 10.042, 10.684], [9.411, 5.716, 0.101], [0.569, 8.803, 8.196], [4.662, 4.467, 9.543], [0.717, 1.388, 10.358], [6.308, 4.65, 4.809], [4.017, 1.799, 4.343], [5.921, 7.786, 9.776], [0.941, 9.53, 2.765], [3.455, 7.505, 9.444], [5.179, 10.503, 5.245], [9.702, 10.478, 7.225], [10.047, 10.207, 9.9], [10.417, 3.598, 9.697], [8.731, 4.641, 5.698], [3.241, 3.695, 2.395], [10.195, 2.612, 6.907], [0.867, 7.365, 6.304], [6.083, 3.455, 1.221], [4.248, 1.165, 7.432], [3.307, 5.634, 7.648], [7.114, 0.432, 2.848], [3.658, 5.484, 0.638], [4.751, 10.252, 9.373], [9.499, 0.099, 1.497], [5.969, 8.68, 7.013], [9.357, 5.758, 8.338], [4.835, 6.048, 3.164], [8.102, 3.562, 3.219], [0.093, 3.516, 3.707], [3.338, 10.069, 3.648], [1.546, 2.171, 5.621], [0.029, 8.078, 0.67]], "Si": [[9.942, 9.436, 8.447], [1.595, 8.897, 6.905], [0.601, 5.059, 3.531], [3.229, 2.219, 2.988], [0.861, 3.117, 6.841], [10.24, 5.259, 9.605], [7.695, 3.832, 4.795], [5.676, 6.128, 4.52], [2.023, 9.141, 3.882], [6.13, 4.51, 8.878], [8.048, 8.277, 4.555], [6.388, 9.961, 6.191], [0.652, 2.077, 4.206], [1.041, 2.849, 9.761]], "Zr": [[4.264, 8.733, 0.015], [4.264, 3.423, 0.555], [3.344, 0.478, 5.884], [9.944, 6.097, 6.29], [9.311, 1.25, 10.437], [3.035, 6.191, 2.399], [2.813, 5.59, 9.606], [7.828, 4.346, 1.181], [8.747, 1.29, 6.786], [0.64, 9.835, 0.811], [5.066, 0.044, 3.068], [6.132, 1.152, 8.979], [2.516, 6.268, 5.88], [8.688, 1.62, 3.0], [7.674, 9.782, 1.293], [4.811, 7.303, 7.811], [9.727, 6.974, 1.96], [7.753, 7.015, 9.608], [3.089, 0.483, 9.172]]}}, "structure_relaxed_by_dft": {"cubic_cell_side_angstrom": 10.82, "positions_angstrom": {"O": [[1.644, 2.65, 8.213], [2.103, 5.104, 4.197], [10.351, 6.096, 4.108], [8.725, 8.366, 8.549], [6.848, 0.302, 7.201], [8.949, 2.589, 1.121], [6.316, 5.857, 7.96], [7.192, 4.898, 10.059], [7.734, 2.213, 5.16], [1.547, 9.721, 5.376], [1.719, 1.575, 3.097], [8.084, 5.938, 2.266], [7.326, 0.334, 10.616], [4.636, 6.502, 5.707], [0.911, 4.699, 6.516], [3.092, 8.212, 6.851], [8.37, 1.645, 8.733], [2.189, 10.487, 7.503], [6.364, 3.039, 8.243], [3.162, 7.958, 1.458], [8.718, 8.541, 3.068], [10.169, 1.133, 4.326], [7.61, 9.763, 5.114], [2.397, 7.576, 4.032], [0.787, 5.649, 2.03], [4.092, 1.373, 1.859], [8.157, 8.019, 0.512], [2.206, 3.615, 10.504], [6.741, 7.357, 4.396], [4.423, 1.852, 9.993], [5.598, 9.541, 1.578], [8.966, 7.674, 5.713], [0.859, 5.822, 9.457], [2.485, 10.031, 10.671], [9.408, 5.691, 0.111], [0.571, 8.788, 8.21], [4.656, 4.459, 9.535], [0.738, 1.37, 10.349], [6.292, 4.654, 4.807], [4.017, 1.79, 4.342], [5.903, 7.779, 9.762], [0.913, 9.513, 2.76], [3.439, 7.509, 9.432], [5.167, 10.477, 5.239], [9.7, 10.466, 7.209], [10.019, 10.202, 9.89], [10.398, 3.565, 9.695], [8.717, 4.642, 5.69], [3.237, 3.691, 2.394], [10.186, 2.617, 6.908], [0.873, 7.363, 6.311], [6.074, 3.461, 1.23], [4.245, 1.136, 7.424], [3.312, 5.645, 7.644], [7.098, 0.439, 2.831], [3.663, 5.485, 0.635], [4.743, 10.235, 9.357], [9.486, 0.104, 1.495], [6.007, 8.658, 6.994], [9.324, 5.727, 8.333], [4.842, 6.069, 3.147], [8.093, 3.56, 3.212], [0.09, 3.503, 3.709], [3.321, 10.058, 3.652], [1.55, 2.17, 5.618], [0.03, 8.061, 0.645]], "Si": [[9.928, 9.427, 8.438], [1.584, 8.901, 6.906], [0.61, 5.045, 3.533], [3.23, 2.215, 2.988], [0.866, 3.117, 6.838], [10.217, 5.229, 9.595], [7.678, 3.832, 4.785], [5.674, 6.141, 4.513], [2.002, 9.13, 3.873], [6.122, 4.499, 8.853], [8.057, 8.282, 4.546], [6.389, 9.951, 6.176], [0.654, 2.062, 4.203], [1.049, 2.839, 9.761]], "Zr": [[4.259, 8.729, 0.019], [4.262, 3.414, 0.551], [3.325, 0.467, 5.87], [9.927, 6.094, 6.293], [9.306, 1.267, 10.42], [3.036, 6.192, 2.396], [2.811, 5.593, 9.598], [7.823, 4.348, 1.187], [8.736, 1.295, 6.776], [0.641, 9.822, 0.798], [5.065, 0.033, 3.071], [6.12, 1.143, 8.964], [2.521, 6.266, 5.876], [8.683, 1.606, 3.0], [7.666, 9.764, 1.279], [4.808, 7.314, 7.798], [9.731, 6.968, 1.961], [7.737, 7.003, 9.589], [3.074, 0.493, 9.165]]}}, "run_times": ["melt and quench on the learned potential PET-MAD-S 1.6 (with VASP's single points, to correct its pressure), 6 runs (99 to 102 atoms): 5,813 to 8,524 s each on 4 vCPUs (AMD EPYC).", "r²SCAN+rVV10 relaxation in VASP, 6 runs (99 to 102 atoms): 285 to 832 s each on 16 vCPUs (AMD EPYC, Intel Xeon).", "r²SCAN response to a field in VASP, 4 runs (99 to 102 atoms): 1,248 to 2,572 s each on 16 vCPUs (AMD EPYC).", "r²SCAN+rVV10 force constants in VASP, 4 runs (99 to 102 atoms): 447 to 825 s each on 16 vCPUs (AMD EPYC, Intel Xeon).", "r²SCAN+rVV10 elastic constants in VASP, 6 runs (99 to 102 atoms): 599 to 2,055 s each on 16 vCPUs (AMD EPYC, Intel Xeon).", "HSE06 levels in VASP, 4 runs (99 to 102 atoms): 162 to 342 s each on 16 vCPUs (AMD EPYC, Intel Xeon).", "r²SCAN optical spectrum in VASP, 4 runs (99 to 102 atoms): 562 to 1,940 s each on 16 vCPUs (AMD EPYC)."]}